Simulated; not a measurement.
{"reaction": "ZnCpMe → ZnMe + Cp", "what": "Loss of Cp from (cyclopentadienyl)(methyl)zinc as a radical, in the gas", "ligands": {"Cp": "cyclopentadienyl", "Me": "methyl"}, "about": "Each species is calculated as one uncharged molecule in vacuum, in its lowest form found, whatever its form in a real solid, liquid or vapour. Molecules are chosen to fill series, and some have never been made.", "series": ["Loss of X from ZnMeX as a radical, in the gas", "Loss of Cp from ZnCpZ as a radical, in the gas"], "method": {"program": "The DFT code, in Gaussian basis sets, with all electrons and scalar relativity (X2C).", "structures": "Shapes, conformers and spins were searched with the learned potential OrbMol-v2. The lowest few of each spin were then relaxed in PBE0-D3(BJ), which also gave the harmonic vibrations. That used x2c-TZVPPall on C and H, and the energies' basis on other atoms.", "energies": "Single points on those structures, each with a search for lower electronic states, in x2c-TZVPPall (quadruple zeta from K on) with added diffuse functions, and with no counterpoise correction. Open shells are unrestricted, and so is a singlet where that lowers it. Each species has the spin that is lowest in ωB97M-V, which is the main method. ωB97M(2) is a double hybrid.", "CCSD(T)": "On restricted Hartree–Fock orbitals, in x2c-TZVPPall, plus MP2's change on going to x2c-QZVPPall with added diffuse functions. Hf to Hg instead have cc-pwCVTZ-PP and cc-pwCVQZ-PP, with core potentials. The valence is correlated, with any shells just under it, and the rest is frozen. It isn't extrapolated to a complete basis.", "thermal_terms": "An ideal gas at 1 bar, of rigid rotors with PBE0-D3(BJ)'s unscaled harmonic vibrations. The entropy of modes under about 100 cm⁻¹ is damped by Grimme's formula. Only one conformer counts, so entropies and free energies of floppy molecules are rough. All the methods share these terms, and the spin–orbit shift.", "charges_and_bond_orders": "Intrinsic charges and spin populations come from the DFT code's own form of intrinsic atomic orbitals, and bond orders are Wiberg–Mayer indices in similar orbitals.", "spin_orbit_coupling": "Only degenerate radicals' first-order lowering is counted, from their PBE0 orbitals, or for a free atom from the DFT code's built-in PBE atom."}, "check_against_measurements": "This reaction counts as unchecked, as the check had too few cases like it. On 36 measured main-group bond enthalpies (nearly all to H, halogens or alkyls, and none of them to Ga or In), ωB97M-V is off by a mean of 10 kJ/mol (3.1%), and passes the marks that were set beforehand.", "check_of_the_search": "Of 139 random reactions that were searched again, with 2.5 times the effort and other random starts, 0 of 263 species and 2 of 32 saddles came out over 4 kJ/mol lower. The largest fall in a barrier was 41 kJ/mol (13%). The reaction enthalpies moved by a mean of 0.1 kJ/mol (0.04%). That leaves out 1 whose repeat hadn't ended.", "doubts": ["Some of these results are doubtful; see the notes after them."], "products_less_reactants": {"enthalpy_at_298_K_kJ_per_mol": {"ωB97M-V": 303.6, "PBE0-D3(BJ)": 291.4, "r²SCAN-D4": 286.5, "ωB97M(2)": 318.5, "CCSD(T)": 334.5}, "agreement": "The 5 values agree on its sign. They span 48 kJ/mol, or 16% of ωB97M-V's.", "its_parts_kJ_per_mol": {"ωB97M-V electronic energy": 318.0, "spin–orbit shift": 0.0, "PBE0-D3(BJ) zero-point energy": -16.8, "heating to 298 K": 2.4}, "PBE0-D3(BJ)_entropy_at_298_K_J_per_mol_K": 176, "ωB97M-V_Gibbs_energy_at_1_bar_kJ_per_mol": {"298 K": 251, "500 K": 214, "700 K": 176}, "D3(BJ)_dispersion's_part_of_PBE0's_value_kJ_per_mol": 7.9}, "the_broken_bond_in_PBE0-D3(BJ)": {"ligand": "Cp", "binds": "by 5 of its 5 possible donor atoms", "distances_Å": {"Zn–C": [2.253, 2.255, 2.256, 2.261, 2.261]}, "sum_of_those_bonds'_orders": 0.4, "ligand's_intrinsic_charge_e": -0.88, "ligand's_Bader_charge_e": -0.53, "electronic_energy_to_part_the_unrelaxed_fragments_kJ_per_mol": 327, "their_relaxation_afterwards_kJ_per_mol": {"the rest": -3, "the ligand": -18}}, "ceilings_on_the_rate": {"method": "A rough ceiling, as no path was searched: the equilibrium constant, times the rate at which the two products would rejoin if every collision of hard spheres 5 Å across did so, and at most kT/h. A barrier to rejoining, a change of spin or the need to line up makes the real rate lower, perhaps by powers of ten. It's the forward rate alone, in the high-pressure limit, so a small molecule at a reactor's pressure can be far slower, and a surface far faster. The rates aren't checked against measurements, and an error of 10 kJ/mol changes one 8-fold at 300 °C. The methods share their entropies, whose error can be tenfold too, and isn't in the spread.", "200 °C": {"log10_of_the_rate_per_s": {"PBE0-D3(BJ)": -13.0, "r²SCAN-D4": -12.4, "ωB97M(2)": -16.0, "CCSD(T)": -17.7}, "spread_across_methods_in_powers_of_ten": 5.3, "in_ωB97M-V": {"set_by": "the products' parting", "ΔH_kJ_per_mol": 303, "log10_of_the_prefactor_of_exp(−ΔH/RT)_per_s": 19.1}}, "300 °C": {"log10_of_the_rate_per_s": {"PBE0-D3(BJ)": -7.3, "r²SCAN-D4": -6.9, "ωB97M(2)": -9.8, "CCSD(T)": -11.3}, "spread_across_methods_in_powers_of_ten": 4.4, "in_ωB97M-V": {"set_by": "the products' parting", "ΔH_kJ_per_mol": 302, "log10_of_the_prefactor_of_exp(−ΔH/RT)_per_s": 19.1}}, "400 °C": {"log10_of_the_rate_per_s": {"PBE0-D3(BJ)": -3.4, "r²SCAN-D4": -3.0, "ωB97M(2)": -5.5, "CCSD(T)": -6.7}, "spread_across_methods_in_powers_of_ten": 3.7, "in_ωB97M-V": {"set_by": "the products' parting", "ΔH_kJ_per_mol": 301, "log10_of_the_prefactor_of_exp(−ΔH/RT)_per_s": 19.1}}}, "species": [{"species": "ZnCpMe", "name": "(cyclopentadienyl)(methyl)zinc", "formula": "C6H8Zn", "spin": "singlet", "starts_relaxed": {"by the learned potential": 24, "by DFT, until clearly higher": 1}, "in_PBE0-D3(BJ)": {"bonds_to_the_centre": [{"ligand": "Cp", "count": 1, "binds": "by 5 of its 5 possible donor atoms", "distances_Å": {"Zn–C": [2.253, 2.255, 2.256, 2.261, 2.261]}, "sum_of_those_bonds'_orders": 0.4, "ligand's_intrinsic_charge_e": -0.88}, {"ligand": "Me", "count": 1, "distances_Å": {"Zn–C": 1.927}, "bond_order": 0.75, "relaxed_force_constant_N_per_m": 231, "ligand's_intrinsic_charge_e": -0.49}], "angles_degrees": {"C–Zn–Cp": [179]}, "centre's_charge_e": {"intrinsic": 1.37, "Bader": 0.88}, "dipole_moment_D": 0.14, "highest_filled_level_eV": -6.75, "orbital_gap_eV": 6.44, "zero_point_energy_kJ_per_mol": 311.8, "entropy_at_298_K_J_per_mol_K": 364, "strongest_harmonic_infrared_bands_[cm⁻¹,km/mol]": [[582, 22], [716, 38], [807, 212], [1032, 44], [3056, 20]], "atoms_Å": "Zn 0.000 0.000 0.000; C -0.110 0.193 2.245; C 0.802 -0.844 1.928; C 1.883 -0.273 1.211; C 1.639 1.117 1.085; C 0.408 1.405 1.724; H -1.032 0.081 2.795; H 0.697 -1.885 2.194; H 2.744 -0.803 0.832; H 2.281 1.832 0.594; H -0.053 2.378 1.805; C -0.930 -0.305 -1.660; H -2.005 -0.188 -1.522; H -0.601 0.407 -2.418; H -0.738 -1.313 -2.029"}}, {"species": "ZnMe", "name": "methylzinc", "formula": "CH3Zn", "spin": "doublet", "⟨S²⟩_in_ωB97M-V": 0.756, "starts_relaxed": {"by the learned potential": 16, "by DFT, until clearly higher": 3}, "in_PBE0-D3(BJ)": {"bonds_to_the_centre": [{"ligand": "Me", "count": 1, "distances_Å": {"Zn–C": 2.005}, "bond_order": 0.64, "relaxed_force_constant_N_per_m": 138, "ligand's_intrinsic_charge_e": -0.57}], "centre's_charge_e": {"intrinsic": 0.57, "Bader": 0.32}, "centre's_intrinsic_spin_population": 0.57, "dipole_moment_D": 0.25, "highest_filled_level_eV": -5.12, "orbital_gap_eV": 2.98, "zero_point_energy_kJ_per_mol": 89.6, "entropy_at_298_K_J_per_mol_K": 254, "strongest_harmonic_infrared_bands_[cm⁻¹,km/mol]": [[452, 9], [1099, 5], [1432, 8], [3048, 14], [3156, 14]], "atoms_Å": "Zn 0.000 0.000 0.000; C -0.576 1.167 -1.526; H -1.552 1.592 -1.293; H -0.636 0.559 -2.429; H 0.159 1.962 -1.656"}}, {"species": "Cp", "name": "cyclopentadienyl radical", "formula": "C5H5", "smiles": "[CH]1C=CC=C1", "spin": "doublet", "⟨S²⟩_in_ωB97M-V": 0.767}], "notes_on_the_results": {"doubts": ["ωB97M-V's reaction energy is 31 kJ/mol below CCSD(T)'s 349 (both electronic), so the main value is unsure."]}, "run_times": ["search over shapes, conformers and spins, with the learned potential OrbMol-v2, 3 runs (5 to 15 atoms): 18 to 40 s each on 4 vCPUs (AMD EPYC, Intel Xeon).", "PBE0-D3(BJ) relaxations and vibrations, in the DFT code (15 atoms): 122 s on 8 vCPUs (AMD EPYC).", "single points in four functionals, with PBE0's charges and bond orders, in the DFT code (15 atoms): 89 s on 8 vCPUs (AMD EPYC).", "PBE0-D3(BJ) relaxations and vibrations, in the DFT code, 2 runs (5 to 10 atoms): 28 to 45 s each on 4 vCPUs (AMD EPYC).", "single points in four functionals, with PBE0's charges and bond orders, in the DFT code, 2 runs (5 to 10 atoms): 32 to 54 s each on 4 vCPUs (AMD EPYC).", "CCSD(T) in a triple-zeta basis, and MP2 in a quadruple-zeta one, in the DFT code (15 atoms): 273 s on 16 vCPUs (AMD EPYC).", "CCSD(T) in a triple-zeta basis, and MP2 in a quadruple-zeta one, in the DFT code (5 atoms): 20 s on 4 vCPUs (AMD EPYC).", "CCSD(T) in a triple-zeta basis, and MP2 in a quadruple-zeta one, in the DFT code (10 atoms): 66 s on 8 vCPUs (AMD EPYC).", "PBE0-D3(BJ) single points of the two unrelaxed fragments, in the DFT code (10 atoms): 12 s on 4 vCPUs (AMD EPYC)."]}